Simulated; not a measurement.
{"formula": "Fe3NiSi", "space_group": "P2_13", "property": "magnetocrystalline anisotropy and orbital moments", "method": {"name": "r²SCAN with spin–orbit coupling, by second variation with a local stand-in for r²SCAN's exchange–correlation kernel in the spins' response", "program": "dft", "known_error": "We haven't tested its orbital moments against measurements."}, "notes": ["Orbital moments are means over a site's atoms, within atomic spheres, in second variation, and positive where parallel to the atom's spin.", "The finest k-mesh has 250 points, with 132 empty bands and a smearing of 0.1 eV.", "The remaining notes are on the crystal's structure and ground state.", "r²SCAN puts the magnetic metals Cr, Fe and Co too low in energy beside many of their compounds, so one that has been made can seem unstable, most of all where that element is among its competing phases.", "r²SCAN can give a metal moments that are too large, or that the real one lacks, and can choose the wrong order."], "values": {"anisotropy_constant_MJ_per_m3": null, "spin_magnetisation_T": 1.74, "orbital_moments_μB": {"spins along a": {"Fe": 0.046, "Ni": 0.026}}}, "structure": {"cell": {"a": 6.138}, "sites": [["Fe", "12b", 0.0433, 0.1277, 0.7962], ["Ni", "4a", 0.5658, 0.5658, 0.5658], ["Si", "4a", 0.1838, 0.1838, 0.1838]], "relaxed_in": "r²SCAN", "starting_structure": "a calculated one from the Materials Project"}, "ground_state": {"method": "r²SCAN", "program": "dft", "energy_above_hull_meV_per_atom": 4, "magnetic_order": "ferromagnetic"}, "notes_on_the_results": {"notes": ["Spin–orbit coupling is added to the collinear state by second variation. In r²SCAN the spin moments within atomic spheres are Fe 2.87, Ni 0.42, Si −0.06 μB.", "The crystal and its order are cubic, so to second order in the coupling no direction is favoured. The fourth-order constant that is left isn't calculated. In a metal it is usually some hundredths of a MJ/m³, but can be much more where an atom has a large orbital moment."]}, "run_times": {"this_property": ["r²SCAN single point with force-theorem magnetic anisotropy (20 atoms, 250 k-points, spin-polarised): 47 s on 16 vCPUs (AMD EPYC)."]}}